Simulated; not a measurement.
{"series": "The step along [1-11] on W(110)", "what_changes": "the terraces' width", "about": "These values are gathered from the members' own records, and the series may have further members that aren't given here. A pair of members is compared in the methods that have both. The methods disagree on it if two put it in opposite orders, each by more than any stated margin, and it's otherwise too close to tell if one is within that margin. Signs are counted likewise. A percentage is null where the mean size is within the margin. Agreement between methods doesn't show that they're right.", "quantities": [{"quantity": "the step's energy, in meV/Å", "methods_and_checks": ["Single points in VASP on PBEsol's structures, each stretched to the method's own bulk lattice, at 0 K and with no reconstruction. The slabs are about 18 Å thick, with 0.3 eV of smearing. The method missed our check against 13 measured step energies: r²SCAN+rVV10 was within 20% on Cu, Ag, Pt and Pb, but far off on TiN(111) and Nb(110). Its dipoles were 28% and 76% under two measured ones."], "members": [{"member": "6.4 Å, on (3 2 -1)", "r²SCAN+rVV10": 216.9, "PBEsol": 205.8, "RPBE": 177.0, "LDA": 206.2}, {"member": "9.0 Å, on (4 3 -1)", "r²SCAN+rVV10": 212.3, "PBEsol": 200.8, "RPBE": 174.0, "LDA": 201.6}, {"member": "11.6 Å, on (5 4 -1)", "r²SCAN+rVV10": 212.0, "PBEsol": 200.9, "RPBE": 172.4, "LDA": 202.7}, {"member": "14.2 Å, on (6 5 -1)", "r²SCAN+rVV10": 219.7, "PBEsol": 209.1, "RPBE": 179.7, "LDA": 211.4}], "agreement": {"margin": 3.0, "all methods": {"on_each_member's_sign": {"agree": 4, "disagree": 0}, "on_each_pair's_order": {"agree": 3, "disagree": 0, "too_close_to_tell": 3}}, "PBEsol against r²SCAN+rVV10": {"on_each_member's_sign": {"agree": 4, "disagree": 0}, "on_each_pair's_order": {"agree": 4, "disagree": 0, "too_close_to_tell": 2}, "mean_difference": -11.1, "mean_absolute_difference_as_percent_of_the_mean_size": 5.1, "mean_absolute_difference_in_changes_between_members_as_percent_of_their_mean_size": 9.7}, "RPBE against r²SCAN+rVV10": {"on_each_member's_sign": {"agree": 4, "disagree": 0}, "on_each_pair's_order": {"agree": 3, "disagree": 0, "too_close_to_tell": 3}, "mean_difference": -39.5, "mean_absolute_difference_as_percent_of_the_mean_size": 18.3, "mean_absolute_difference_in_changes_between_members_as_percent_of_their_mean_size": 19.5}, "LDA against r²SCAN+rVV10": {"on_each_member's_sign": {"agree": 4, "disagree": 0}, "on_each_pair's_order": {"agree": 4, "disagree": 0, "too_close_to_tell": 2}, "mean_difference": -9.75, "mean_absolute_difference_as_percent_of_the_mean_size": 4.5, "mean_absolute_difference_in_changes_between_members_as_percent_of_their_mean_size": 31.0}}}, {"quantity": "the step's dipole, in debye for each period", "methods_and_checks": ["Single points in VASP on PBEsol's structures, each stretched to the method's own bulk lattice, at 0 K and with no reconstruction. The slabs are about 18 Å thick, with 0.3 eV of smearing. The method missed our check against 13 measured step energies: r²SCAN+rVV10 was within 20% on Cu, Ag, Pt and Pb, but far off on TiN(111) and Nb(110). Its dipoles were 28% and 76% under two measured ones."], "members": [{"member": "6.4 Å, on (3 2 -1)", "r²SCAN+rVV10": 0.211, "PBEsol": 0.186, "RPBE": 0.19, "LDA": 0.174}, {"member": "9.0 Å, on (4 3 -1)", "r²SCAN+rVV10": 0.2, "PBEsol": 0.176, "RPBE": 0.177, "LDA": 0.163}, {"member": "11.6 Å, on (5 4 -1)", "r²SCAN+rVV10": 0.191, "PBEsol": 0.167, "RPBE": 0.167, "LDA": 0.156}, {"member": "14.2 Å, on (6 5 -1)", "r²SCAN+rVV10": 0.176, "PBEsol": 0.152, "RPBE": 0.152, "LDA": 0.143}], "agreement": {"margin": 0.02, "all methods": {"on_each_member's_sign": {"agree": 4, "disagree": 0}, "on_each_pair's_order": {"agree": 1, "disagree": 0, "too_close_to_tell": 5}}, "PBEsol against r²SCAN+rVV10": {"on_each_member's_sign": {"agree": 4, "disagree": 0}, "on_each_pair's_order": {"agree": 2, "disagree": 0, "too_close_to_tell": 4}, "mean_difference": -0.0243, "mean_absolute_difference_as_percent_of_the_mean_size": 12.5, "mean_absolute_difference_in_changes_between_members_as_percent_of_their_mean_size": null}, "RPBE against r²SCAN+rVV10": {"on_each_member's_sign": {"agree": 4, "disagree": 0}, "on_each_pair's_order": {"agree": 2, "disagree": 0, "too_close_to_tell": 4}, "mean_difference": -0.023, "mean_absolute_difference_as_percent_of_the_mean_size": 11.8, "mean_absolute_difference_in_changes_between_members_as_percent_of_their_mean_size": null}, "LDA against r²SCAN+rVV10": {"on_each_member's_sign": {"agree": 4, "disagree": 0}, "on_each_pair's_order": {"agree": 1, "disagree": 0, "too_close_to_tell": 5}, "mean_difference": -0.0355, "mean_absolute_difference_as_percent_of_the_mean_size": 18.3, "mean_absolute_difference_in_changes_between_members_as_percent_of_their_mean_size": null}}}]}